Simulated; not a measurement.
{"formula": "ZrS3", "space_group": "Cmcm", "property": "point defect", "of": {"defect": "P on S's site", "site": ["S", "8g", 0.2015, 0.9118, 0.25]}, "method": {"name": "HSE06 supercell at one k-point, with the atoms held where r²SCAN+rVV10 left them after a search in PBEsol, and corrected for its size", "program": "VASP 6.6.1, with our DFT code for the band gap and the permittivities, and pydefect 0.10.1 for the correction"}, "notes": ["Charges from +3 to −1 were calculated, in a supercell of 48 atoms whose images lie 10.1 Å apart. There, at one mean-value k-point, away from Γ, VASP relaxed 19 defect structures with PBEsol, and then, with r²SCAN+rVV10, the best at each charge that the defect held. A relaxation stops, often at its first step in the second functional, once it is predicted to gain under 4 meV more in the first or 8 meV in the second, and that gain is counted. One that runs out of steps may have up to 50 meV left. The size correction (after Kumagai and Oba) uses a static permittivity of 5.6 to 15.1 by axis. Of two sites it is on the one that is lowest at a charge of −1, by 0.76 eV in PBEsol. Its other charges were started only there, and on another site its levels may differ.", "Only the nearest neighbours are listed, so longer bonds may be left out.", "The remaining notes are on the crystal's structure and ground state.", "The gap in r²SCAN+rVV10 is typically 20 to 30% too narrow, by our tests."], "caution": "Some of these results are doubtful; see the notes after them.", "structure": {"cell": {"a": 5.144, "b": 18.237, "c": 3.637}, "sites": [["Zr", "4c", 0, 0.1742, 0.25], ["S", "4c", 0, 0.7233, 0.25], ["S", "8g", 0.2015, 0.9118, 0.25]], "relaxed_in": "r²SCAN+rVV10", "starting_structure": "a calculated one from the Alexandria database"}, "values": {"host_band_gap_eV": 1.82, "stable_charges": [3, 1, 0, -1], "further_charges_may_be_stable": true, "transition_levels": [{"charges": "+3/+1", "above_valence_band_eV": 0.29, "below_conduction_band_eV": 1.53}, {"charges": "+1/0", "above_valence_band_eV": 0.8, "below_conduction_band_eV": 1.03}, {"charges": "0/-1", "above_valence_band_eV": 1.18, "below_conduction_band_eV": 0.65}]}, "ground_state": {"method": "r²SCAN+rVV10", "program": "our DFT code", "energy_above_hull_meV_per_atom": 7, "magnetic_order": "none"}, "notes_on_the_results": {"notes": ["VASP then ran HSE06 on five of the defect's structures and on the perfect cell, with the atoms held. Those are the states that were stable in r²SCAN or might become so, and the hybrid hasn't tested any other charge. The valence-band top is the perfect cell's highest level, moved by r²SCAN's step from its k-point to the true top, and the gap of 1.8 eV is HSE06's by our DFT code.", "As the Fermi level rises through the gap, the defect's charge goes from +3 to +1, then 0, then −1. (+3/+1) lies 0.29 eV above the valence-band top and 1.53 eV below the conduction-band bottom. It takes more than one electron at once, but there the charge +2 lies 0.02 eV higher, so near that a negative U isn't shown. (+1/0) lies 0.80 eV above the valence-band top and 1.03 eV below the conduction-band bottom. (0/−1) lies 1.18 eV above the valence-band top and 0.65 eV below the conduction-band bottom.", "Counting from the valence-band top, the study from r²SCAN+rVV10's energies, in the same gap, has (+3/+2) at 0.21 eV; (+2/+1) at 0.28 eV; (+1/0) at 0.72 eV; (0/−1) at 1.18 eV.", "At a charge of −1, it has 1 S at 2.14 Å and 2 Zr at 2.59 Å, where S had 1 S at 2.07 Å and 2 Zr at 2.62 Å. At a charge of 0, with one unpaired electron and 44% of the atoms' spin on one P, it has 1 S at 2.08 Å, where S had 1 S at 2.07 Å. At a charge of +1, it has 2 S at 2.09 to 2.18 Å, where S had 1 S at 2.07 Å, and lies 0.8 Å off the site, and one S atom has moved 0.8 Å towards the defect's site. At a charge of +3, it has 3 S at 2.06 to 2.25 Å, where S had 1 S at 2.07 Å, and lies 1.6 Å off the site, and one S atom has moved 0.9 Å towards the defect's site.", "That near the valence-band top, and at so high a charge, (+3/+1) may not lie in the gap at all, given the error of the correction for the cell's size.", "The remaining notes are on the crystal's structure and ground state.", "The crystal lies 7 meV per atom above another structure of this formula, one from the Materials Project in space group P2_1/m."], "on_the_method": {"known_error": "Only two deep acceptors' levels were checked, which were 0.06 and 0.13 eV deeper than measured."}}, "run_times": {"this_property": ["Our DFT code, r²SCAN single point, 2 runs (8 atoms): 4 s (60 k-points) and 17 s (200 k-points) on 4 vCPUs.", "Our DFT code, r²SCAN single point with band energies, 2 runs (8 atoms, 60 k-points): 6 s (bands at 4 k-points) and 22 s (bands at 83 k-points) on 4 vCPUs.", "Our DFT code, HSE06 single point with band energies (8 atoms, 96 k-points, bands at 1 k-point): 38 s on 16 vCPUs (AMD EPYC).", "Our DFT code, r²SCAN single point with band energies (8 atoms, 140 k-points, bands at 4 k-points): 6 s on 4 vCPUs (AMD EPYC).", "Our DFT code, r²SCAN DFPT Γ-point phonons, permittivity and Born charges with their ground state (8 atoms, 120 k-points, further k-points of its own for the field's response): 26 s on 16 vCPUs (AMD EPYC).", "pydefect, finite-size charge corrections, 25 runs: 1 to 4 s each on 4 vCPUs, summing to 58 s.", "Its runs, timed or not, include those on the perfect crystal, and the semilocal search for the defect's structures."]}}